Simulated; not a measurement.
{"formula": "Cs6SF4", "space_group": "Cmcm", "property": "spin–orbit splittings at the band edges", "method": {"name": "r²SCAN with spin–orbit coupling", "program": "dft", "known_error": "In our tests on 11 semiconductors with no atom heavier than tellurium, r²SCAN's split-off energies were typically 5% under the measured ones (in Carrier and Wei, arXiv:cond-mat/0403409), while its gaps are usually too narrow, and its spin splittings have had only one test against measurement (Sakano et al., arXiv:1205.3005)."}, "notes": ["The bands, and so the gap, were made self-consistent with spin–orbit coupling, with no atom moved.", "The crystal has an inversion, which with time reversal keeps every level twofold, so no band's spins are split.", "Coordinates of k are in the reciprocal axes of the conventional cell.", "The remaining notes are on the crystal's structure and ground state.", "The gap in r²SCAN+rVV10 is typically 20 to 30% too narrow, by our tests."], "structure": {"cell": {"a": 4.458, "b": 13.67, "c": 21.598}, "sites": [["Cs", "4a", 0, 0, 0], ["Cs", "4c", 0, 0.1639, 0.25], ["Cs", "8f", 0, 0.2676, 0.5848], ["Cs", "8f", 0, 0.4582, 0.156], ["S", "4c", 0, 0.8421, 0.25], ["F", "8f", 0, 0.0991, 0.1206], ["F", "8f", 0, 0.363, 0.0371]], "relaxed_in": "r²SCAN+rVV10", "starting_structure": "a calculated one from the Alexandria database"}, "values": {"r²SCAN_gap_without_the_coupling_eV": 2.67, "r²SCAN_gap_with_the_coupling_eV": 2.67, "valence_top_at": "zone-boundary point k = (0, 1, 0)", "conduction_bottom_at": "Γ", "valence_spin_splitting_meV": 0, "valence_spin_splitting_coefficient_α_eV_Å": 0, "conduction_spin_splitting_meV": 0, "conduction_spin_splitting_coefficient_α_eV_Å": 0}, "ground_state": {"method": "r²SCAN+rVV10", "program": "dft", "energy_above_hull_meV_per_atom": 25, "magnetic_order": "none"}, "notes_on_the_results": {"notes": ["Without the coupling, neither edge is a threefold level that lies clear of the other bands, so no split-off energy is given."]}, "run_times": {"this_property": ["r²SCAN single point (22 atoms, 20 k-points): 26 s on 4 vCPUs (Intel Xeon).", "r²SCAN single point (22 atoms, 96 k-points): 12 s on 16 vCPUs (AMD EPYC).", "r²SCAN single point with band energies, 2 runs (22 atoms, 20 k-points): 7 s (bands at 13 k-points) and 14 s (bands at 43 k-points) on 16 vCPUs (AMD EPYC).", "r²SCAN+SOC single point with band energies (22 atoms, 20 k-points, with a search for the band edges over many further k-points): 20 s on 16 vCPUs (AMD EPYC).", "Together these used 16 vCPU-minutes."]}}